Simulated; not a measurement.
{"material": "amorphous SiO₂/largely crystalline HfO₂ with an oxide layer of 75% Ca and 25% Li", "family": "dipole layers between amorphous silica and largely crystalline hafnia", "design": {"dopant": "Ca", "codopant": "Li", "share": 25}, "added_cations_1e14_per_cm2": {"Ca": 5.44, "Li": 1.81}, "method": "Learned potentials made this structure. NEP89 quenched the two films, and PET-MAD relaxed them, and then, with every mass set to 25 u, melted the middle of the stack at 5000 K, held it at 3200 K for 4.5 ps, cooled it to 1400 K in 9 ps and then to 100 K, and relaxed it. r²SCAN at 500 eV (PAW, Γ point, dipole correction) then relaxed it for up to 12 steps, towards 0.12 eV/Å. Atoms tagged 0 stayed where the potentials put them, and those tagged 2 moved as one body. The undoped stacks' and crystalline oxides' values were calculated beforehand in the DFT code, with the same PAW files. A threshold shift is the vacuum step of a blank, which is the same stack with a layer of HfO₂, less this stack's.", "check_against_measurements": "This method missed its check: for six elements, differences between mean shifts were 0.32 V off, where 0.25 was allowed and predicting no change gives 0.44. That supports a large change's direction, and not its size. The other quantities are unchecked. No measured shift was compared for Ca. No measured shift was compared for Li.", "limits": "There is no silicon channel, gate metal or fixed charge, and the layer was put at the interface by hand. The potentials have no explicit long-range electrostatics. PET-MAD's energies favour large dipoles more than r²SCAN's do, so it probably exaggerates differences between layers. The slab's free faces can set its gap. The melt's height is fixed by an assumed volume for each oxide, which the added thickness mostly repeats.", "note": "This is one small glass. Its step scatters from glass to glass by 0.6 to 1.2 V, depending on the layer, so only the mean of many is a prediction. A state's shares are as the DFT code divides it among the atoms, and another division would give other shares.", "zero_of_the_shifts": "The blank only adds HfO₂ to HfO₂, which should shift nothing, yet its vacuum step lies 0.26 ± 0.05 V from that of the stack with no layer, for an unknown cause. So the zero of these shifts is unsure by about that much, and those from the blank were mostly more negative than the measured ones.", "threshold_shift_of_all_cells_V": {"mean": -0.834, "standard_error": 0.082, "cells": 124, "mean_from_the_stack_with_no_layer": -0.563}, "r2SCAN": {"vacuum_step_hafnia_less_silica_eV": 1.147, "slab_gap_eV": 3.153, "highest_filled_state_shares": {"O": 0.95, "Si": 0.0, "Hf": 0.04, "Li": 0.0, "Ca": 0.0}, "lowest_empty_state_shares": {"O": 0.68, "Si": 0.28, "Hf": 0.0, "Li": 0.02, "Ca": 0.01}, "threshold_shift_V": -2.824, "largest_force_left_eV_per_angstrom": 0.08, "dopants": {"Ca": {"effective_coordination_number": 4.65, "oxygen_bond_angstrom": 2.318, "share_of_its_oxygens_on_Si": 0.26, "share_of_its_oxygens_on_Hf": 0.74}, "Li": {"effective_coordination_number": 1.93, "oxygen_bond_angstrom": 1.87, "share_of_its_oxygens_on_Si": 0.25, "share_of_its_oxygens_on_Hf": 0.75}}, "Si_O_Si_bridges": 44, "oxygens_on_one_Si": 8, "O_O_bonds": 0}, "structure_from_the_learned_potentials": {"cell_angstrom": [10.5, 10.5, 28.0], "elements": "O O O O Si O O Si Si Si O O Si O O O O Si Si O O O O O Si Si O Si O O O O O Si Si Si O Si Si Si Si O O O O O O Si O O O O O O O O O O Si Si Si O O Si O O Si O O O Si O O O Hf O O Hf O O O Hf O O Hf O Hf Hf O O O O Hf Hf Hf O O O Hf Hf O O O O O O O Hf Hf Hf Hf O O Hf Hf O O O O Hf O O Hf Hf O Hf O Hf O O O Hf O O O O O O Hf O O O O O Li O O O Ca Ca O Ca Ca O O O Ca Ca Li", "tags": "010010111110011101101110100110101000000001110010011010100001000001101110212112121222212221121112211222222211111112221111121121121212121222221211111111111111111", "positions_angstrom": [[6.782, 2.084, 7.255], [8.901, 8.661, 10.407], [2.41, 1.189, 8.053], [6.141, 0.869, 5.016], [1.213, 3.763, 11.733], [6.708, 7.78, 6.284], [5.514, 7.778, 11.624], [0.036, 0.939, 11.248], [10.166, 4.823, 9.505], [5.999, 9.078, 12.559], [2.863, 3.727, 12.053], [4.824, 8.987, 5.137], [7.979, 6.825, 6.702], [5.308, 5.076, 11.697], [4.802, 6.216, 9.48], [8.867, 4.019, 9.919], [10.348, 5.186, 7.938], [2.504, 0.32, 9.419], [8.629, 7.278, 9.645], [9.706, 1.882, 7.658], [1.429, 0.587, 10.549], [7.493, 9.632, 12.287], [9.88, 6.348, 10.128], [5.014, 4.557, 7.453], [5.182, 1.01, 10.9], [10.426, 5.354, 6.322], [1.465, 5.712, 5.87], [0.92, 2.128, 15.544], [2.285, 9.28, 8.981], [2.702, 5.34, 8.148], [1.876, 3.361, 15.134], [10.083, 3.88, 5.766], [0.392, 2.343, 11.984], [9.359, 0.531, 8.492], [7.016, 2.098, 5.643], [4.957, 0.007, 5.744], [5.346, 5.989, 5.194], [6.513, 0.741, 8.113], [1.21, 9.049, 7.776], [5.143, 7.518, 5.804], [9.977, 2.309, 6.112], [5.165, 10.353, 12.004], [10.044, 10.221, 12.216], [1.027, 4.191, 10.156], [9.336, 6.486, 5.827], [7.905, 10.429, 8.131], [3.888, 0.718, 10.036], [2.366, 6.455, 7.021], [0.948, 1.643, 5.777], [5.812, 8.658, 14.073], [6.283, 1.138, 9.677], [7.331, 5.355, 6.891], [9.071, 7.684, 12.953], [8.602, 1.874, 5.303], [4.103, 3.674, 9.771], [1.222, 7.476, 7.566], [6.362, 3.542, 5.242], [3.753, 7.246, 6.667], [2.174, 0.802, 6.457], [5.726, 6.423, 10.795], [5.979, 4.816, 6.172], [10.334, 9.829, 8.051], [5.356, 10.391, 7.342], [4.13, 4.898, 8.769], [1.809, 9.721, 6.428], [1.814, 0.776, 15.443], [4.341, 3.762, 11.38], [3.577, 0.885, 5.636], [9.447, 1.01, 10.03], [7.306, 6.482, 10.311], [8.953, 8.996, 12.032], [8.545, 7.534, 8.022], [7.621, 5.646, 21.158], [7.96, 1.983, 17.194], [2.369, 6.765, 21.454], [2.229, 7.031, 19.246], [5.872, 4.292, 18.934], [9.371, 1.513, 21.456], [5.86, 9.562, 18.905], [7.619, 8.172, 20.966], [4.041, 4.599, 17.213], [4.119, 4.181, 22.554], [4.111, 2.925, 20.971], [5.87, 8.137, 22.917], [2.369, 1.516, 21.456], [7.725, 4.531, 17.204], [5.871, 6.764, 21.449], [4.119, 9.43, 22.552], [2.372, 5.331, 22.984], [9.405, 1.756, 19.322], [9.354, 9.586, 19.21], [0.616, 8.171, 20.968], [7.572, 8.501, 18.811], [2.437, 0.488, 17.454], [4.11, 3.14, 18.802], [5.873, 5.329, 22.978], [0.618, 2.922, 20.973], [7.696, 7.07, 17.304], [8.107, 3.368, 15.525], [5.87, 1.514, 21.454], [9.37, 2.886, 22.926], [2.367, 8.138, 22.924], [5.87, 0.078, 22.981], [2.371, 0.08, 22.982], [4.119, 0.399, 21.162], [7.619, 2.922, 20.97], [2.355, 4.302, 19.033], [9.338, 5.819, 17.831], [7.571, 3.121, 18.876], [0.647, 3.248, 18.877], [4.146, 8.555, 18.854], [6.38, 2.847, 14.949], [0.516, 4.716, 17.261], [0.619, 9.427, 22.553], [7.62, 9.426, 22.551], [9.37, 0.076, 22.982], [5.743, 6.124, 15.568], [0.569, 9.849, 17.277], [5.952, 7.043, 19.292], [9.386, 0.468, 17.717], [9.332, 7.049, 19.391], [7.62, 0.397, 21.164], [2.358, 5.865, 17.548], [5.835, 5.827, 17.533], [9.369, 8.135, 22.92], [0.6, 8.486, 18.9], [2.348, 1.761, 19.246], [7.621, 4.18, 22.551], [5.909, 1.832, 19.265], [9.369, 5.329, 22.98], [3.912, 9.672, 16.99], [0.62, 4.178, 22.557], [2.374, 9.584, 19.045], [5.869, 2.889, 22.922], [4.146, 7.082, 17.511], [0.62, 0.395, 21.163], [0.622, 5.644, 21.164], [2.368, 2.889, 22.928], [9.372, 6.763, 21.451], [4.111, 8.174, 20.968], [9.353, 4.299, 19.181], [4.119, 5.648, 21.163], [7.874, 9.793, 17.154], [0.298, 7.226, 17.329], [7.782, 3.427, 8.651], [0.531, 4.868, 12.64], [0.62, 1.984, 17.244], [5.153, 2.412, 11.731], [4.208, 3.368, 15.326], [5.925, 0.575, 17.204], [3.983, 1.92, 17.177], [4.169, 7.772, 15.363], [0.652, 5.179, 14.825], [2.2, 6.656, 15.646], [8.744, 5.121, 14.639], [9.871, 2.335, 15.048], [7.54, 7.233, 14.947], [8.938, 5.454, 12.298], [1.014, 8.309, 15.994]]}, "structure_after_r2SCAN": {"cell_angstrom": [10.5, 10.5, 28.0], "elements": "O O O O Si O O Si Si Si O O Si O O O O Si Si O O O O O Si Si O Si O O O O O Si Si Si O Si Si Si Si O O O O O O Si O O O O O O O O O O Si Si Si O O Si O O Si O O O Si O O O Hf O O Hf O O O Hf O O Hf O Hf Hf O O O O Hf Hf Hf O O O Hf Hf O O O O O O O Hf Hf Hf Hf O O Hf Hf O O O O Hf O O Hf Hf O Hf O Hf O O O Hf O O O O O O Hf O O O O O Li O O O Ca Ca O Ca Ca O O O Ca Ca Li", "tags": "010010111110011101101110100110101000000001110010011010100001000001101110212112121222212221121112211222222211111112221111121121121212121222221211111111111111111", "positions_angstrom": [[6.782, 2.084, 7.255], [8.886, 8.683, 10.382], [2.41, 1.189, 8.053], [6.141, 0.869, 5.016], [1.203, 3.791, 11.738], [6.708, 7.78, 6.284], [5.525, 7.819, 11.57], [0.033, 0.954, 11.248], [10.164, 4.835, 9.514], [5.982, 9.114, 12.533], [2.856, 3.755, 12.042], [4.824, 8.987, 5.137], [7.979, 6.825, 6.702], [5.295, 5.108, 11.666], [4.801, 6.23, 9.451], [8.869, 4.034, 9.938], [10.348, 5.186, 7.938], [2.505, 0.322, 9.423], [8.629, 7.284, 9.649], [9.706, 1.882, 7.658], [1.411, 0.562, 10.534], [7.464, 9.688, 12.23], [9.886, 6.364, 10.113], [5.014, 4.557, 7.453], [5.172, 1.04, 10.896], [10.426, 5.354, 6.322], [1.465, 5.712, 5.87], [0.842, 2.215, 15.493], [2.303, 9.283, 8.964], [2.702, 5.34, 8.148], [1.805, 3.441, 15.067], [10.083, 3.88, 5.766], [0.41, 2.356, 11.965], [9.359, 0.531, 8.492], [7.016, 2.098, 5.643], [4.957, 0.007, 5.744], [5.346, 5.989, 5.194], [6.513, 0.741, 8.113], [1.21, 9.049, 7.776], [5.143, 7.518, 5.804], [9.977, 2.309, 6.112], [5.126, 10.373, 11.978], [10.021, 10.243, 12.201], [1.029, 4.203, 10.149], [9.336, 6.486, 5.827], [7.905, 10.429, 8.131], [3.88, 0.767, 10.02], [2.366, 6.455, 7.021], [0.948, 1.643, 5.777], [5.786, 8.704, 14.037], [6.278, 1.161, 9.666], [7.331, 5.355, 6.891], [9.023, 7.718, 12.914], [8.602, 1.874, 5.303], [4.102, 3.678, 9.767], [1.222, 7.476, 7.566], [6.362, 3.542, 5.242], [3.753, 7.246, 6.667], [2.174, 0.802, 6.457], [5.723, 6.45, 10.77], [5.979, 4.816, 6.172], [10.334, 9.829, 8.051], [5.356, 10.391, 7.342], [4.13, 4.898, 8.769], [1.809, 9.721, 6.428], [1.731, 0.862, 15.392], [4.333, 3.787, 11.381], [3.577, 0.885, 5.636], [9.446, 1.029, 10.021], [7.301, 6.486, 10.284], [8.92, 9.032, 12.009], [8.545, 7.534, 8.022], [7.542, 5.783, 21.118], [7.878, 2.085, 17.141], [2.29, 6.902, 21.415], [2.154, 7.16, 19.211], [5.803, 4.415, 18.901], [9.292, 1.651, 21.416], [5.784, 9.676, 18.868], [7.54, 8.31, 20.926], [3.973, 4.699, 17.179], [4.04, 4.319, 22.515], [4.032, 3.062, 20.932], [5.791, 8.275, 22.878], [2.29, 1.654, 21.416], [7.648, 4.634, 17.154], [5.792, 6.901, 21.41], [4.04, 9.568, 22.513], [2.293, 5.468, 22.945], [9.332, 1.884, 19.267], [9.278, 9.713, 19.175], [0.537, 8.309, 20.929], [7.501, 8.614, 18.781], [2.364, 0.596, 17.418], [4.04, 3.252, 18.77], [5.794, 5.467, 22.938], [0.538, 3.06, 20.934], [7.623, 7.168, 17.275], [8.017, 3.446, 15.496], [5.792, 1.651, 21.415], [9.291, 3.024, 22.886], [2.288, 8.276, 22.884], [5.79, 0.215, 22.941], [2.292, 0.217, 22.942], [4.04, 0.536, 21.123], [7.54, 3.059, 20.931], [2.281, 4.427, 18.997], [9.268, 5.926, 17.808], [7.498, 3.232, 18.839], [0.572, 3.359, 18.837], [4.071, 8.67, 18.824], [6.307, 2.97, 14.859], [0.448, 4.813, 17.218], [0.54, 9.564, 22.514], [7.541, 9.564, 22.512], [9.292, 0.214, 22.943], [5.667, 6.241, 15.542], [0.494, 9.955, 17.236], [5.876, 7.169, 19.246], [9.308, 0.567, 17.678], [9.26, 7.178, 19.343], [7.541, 0.534, 21.124], [2.297, 5.973, 17.54], [5.76, 5.937, 17.515], [9.29, 8.272, 22.881], [0.526, 8.604, 18.866], [2.26, 1.888, 19.19], [7.542, 4.317, 22.511], [5.834, 1.956, 19.213], [9.29, 5.466, 22.94], [3.834, 9.772, 16.94], [0.541, 4.316, 22.518], [2.299, 9.712, 19.005], [5.79, 3.027, 22.883], [4.063, 7.185, 17.483], [0.541, 0.533, 21.123], [0.543, 5.781, 21.125], [2.29, 3.026, 22.888], [9.293, 6.9, 21.412], [4.032, 8.311, 20.929], [9.278, 4.424, 19.144], [4.04, 5.785, 21.124], [7.804, 9.888, 17.109], [0.237, 7.323, 17.296], [7.719, 3.341, 8.807], [0.505, 4.902, 12.617], [0.545, 2.094, 17.184], [5.165, 2.446, 11.71], [4.114, 3.44, 15.322], [5.848, 0.668, 17.185], [3.912, 2.024, 17.14], [4.091, 7.886, 15.354], [0.598, 5.266, 14.838], [2.146, 6.733, 15.607], [8.681, 5.208, 14.596], [9.798, 2.434, 14.983], [7.483, 7.296, 14.962], [8.904, 5.484, 12.342], [0.952, 8.399, 15.98]]}, "run_times": ["melt and quench of 2 cells with the learned potential PET-MAD, 64 runs (159 atoms): 1,928 to 5,851 s each on 4 vCPUs (AMD EPYC, Intel Xeon).", "r²SCAN relaxation, 124 runs (159 atoms): 124 to 1,254 s each on 16 vCPUs (AMD EPYC, Intel Xeon).", "HSE06 single point, 4 runs (159 atoms): 362 to 1,818 s each on 16 vCPUs (AMD EPYC, Intel Xeon)."]}